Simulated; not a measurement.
{"formula": "Er3GaS6", "space_group": "Cmc2_1", "property": "second-order optical susceptibility", "method": {"name": "r²SCAN perturbation theory to third order, for the electrons at low frequency with the ions held", "program": "Our DFT code, with our own scripts for the figures over directions", "known_error": "In our tests on 17 crystals with gaps over 1.5 eV in r²SCAN, a main entry was typically 15% from the one measured with infrared light and at worst 3 times it, in NaNO₂, and small entries were far rougher."}, "notes": ["The response has local fields but no excitons, and keeps r²SCAN's own gap, which is about 2.6 eV on its k-mesh, though a mesh can miss the band edges.", "d is half of χ⁽²⁾, in Voigt's notation with x, y and z along a, b and c. Symmetry, and Kleinman's at low frequency, gives the entries that aren't listed, and all change sign in the inverted crystal.", "A powder's d is Kurtz and Perry's root mean square over orientations, which ignores phase matching. The largest d is a size, without its sign.", "The tests that give the known error had no compound of Er.", "The remaining notes are on the crystal's structure and ground state.", "Er is calculated as trivalent, with its 4f electrons held in the core, so their moment and levels are left out. Its PAW file is pslibrary's, regenerated with an added f projector that was set by agreement with VASP.", "The gap in r²SCAN is usually too narrow, but the 4f levels that are left out, above all Pr's and Tb's, can really lie inside a wide gap, and make the real one narrower still."], "structure": {"cell": {"a": 10.581, "b": 13.147, "c": 6.39}, "sites": [["Er", "4a", 0, 0.0975, 0], ["Er", "8b", 0.1849, 0.4006, 0.09], ["Ga", "4a", 0, 0.2987, 0.6259], ["S", "4a", 0, 0.2826, 0.2739], ["S", "4a", 0, 0.4596, 0.7726], ["S", "8b", 0.1659, 0.232, 0.8067], ["S", "8b", 0.1628, 0.0311, 0.2936]], "relaxed_in": "r²SCAN", "starting_structure": "a measured one from the Crystallography Open Database"}, "values": {"powder_d_pm_per_V": 6.63, "largest_d_with_pump_and_harmonic_polarised_alike_pm_per_V": 10.1, "light_polarised_for_that_d": "along c", "d_pm_per_V": {"d33": -10.1, "d32": 7.35, "d31": 5.82}, "refractive_indices_for_light_polarised": {"along a": 2.46, "along b": 2.419, "along c": 2.479}, "miller_ratio_pm_per_V": 0.053}, "ground_state": {"method": "r²SCAN", "program": "our DFT code", "energy_above_hull_meV_per_atom": 0, "magnetic_order_without_4f_moments": "none"}, "notes_on_the_results": {"notes": ["Miller's ratio is the powder's d over the cube of the mean linear susceptibility. The run bounds its own numerical error at 0.29 pm/V in an entry of d."]}, "run_times": {"this_property": ["Our DFT code, r²SCAN DFPT Raman tensors and χ⁽²⁾ with their ground state (20 atoms, 36 k-points, 6×6×6 k-mesh for the field's response in a reduced basis): 19 min on 16 vCPUs (AMD EPYC)."]}}